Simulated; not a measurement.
{"formula": "SrZnOTe", "space_group": "Cmc2_1", "property": "Bader charges", "method": {"name": "r²SCAN, with Bader's analysis of the density", "program": "our DFT code", "known_error": "In our tests on over 100 crystals, our DFT code's and VASP's mean charges of an element differed by 0.01 e in the median, and by about 0.3 e at most, in perchlorates, where our DFT code's match a calculation with all the electrons."}, "notes": ["A Bader charge is not an oxidation state: in a salt it's usually smaller, and in an alloy it also counts how the atoms share the space.", "Our own script averages the atoms' charges, and gives any maximum of the density on a bond between two like atoms of a non-metal or metalloid to those atoms.", "The values leave out spin–orbit coupling.", "The remaining notes are on the crystal's structure and ground state.", "The gap of an oxide of Zn, Cd, In or tetravalent Sn in r²SCAN is often half the real one.", "With spin–orbit coupling a gap in r²SCAN is usually too narrow, so it needn't be nearer the real one than the gap without."], "caution": "The crystal's structure or ground state is in some doubt; see the notes after the results.", "structure": {"cell": {"a": 4.29, "b": 13.762, "c": 6.432}, "sites": [["Sr", "4a", 0, 0.1395, 0], ["Zn", "4a", 0, 0.4486, 0.129], ["O", "4a", 0, 0.4419, 0.4362], ["Te", "4a", 0, 0.1567, 0.5026]], "relaxed_in": "r²SCAN", "starting_structure": "a calculated one from the Open Quantum Materials Database"}, "values": {"mean_charges_e": {"Sr": 1.54, "Zn": 0.96, "O": -1.36, "Te": -1.14}, "mean_basin_volumes_Å3": {"Sr": 19.2, "Zn": 13.9, "O": 16.3, "Te": 45.5}}, "ground_state": {"method": "r²SCAN", "program": "our DFT code", "energy_above_hull_meV_per_atom": 47, "magnetic_order": "none"}, "notes_on_the_results": {"notes": ["The remaining notes are on the crystal's structure and ground state.", "Another structure of this formula, one from OQMD in space group P6_3mc, lies 35 meV per atom below the crystal."]}, "run_times": {"this_property": ["Our DFT code, r²SCAN single point with Bader charges (8 atoms, 192 k-points): 21 s on 4 vCPUs (AMD EPYC)."]}}